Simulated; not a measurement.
{"formula": "Lu2Ti2O7", "space_group": "Fd-3m", "property": "electronic permittivity and Born charges", "method": {"name": "HSE06 perturbation theory, with the ions held, on the structure from r²SCAN", "program": "dft", "known_error": "In our tests of HSE06 on 19 crystals without moments, the electronic permittivity was typically 2% from the measured one, and at worst 35% too low."}, "notes": ["The indices and the reflectance, at normal incidence, hold well below the gap and above the vibrations, and the polarisability is by Clausius and Mossotti's relation.", "Tensors have x along a and y in the plane of a and b, and a Born tensor is that of the atom at its site's listed position, with a row for each direction of the field. An element's sites are numbered in the structure's order.", "The structure's stability wasn't tested in HSE06.", "The remaining notes are on the crystal's structure and ground state.", "A real form can lie above another if it is made at high pressure or temperature. DFT can also misrank two forms, as r²SCAN puts rutile above anatase, and hcp Co above bcc.", "In a wide-gap oxide of Ti, V, Nb, Ta, Mo or W, the gap in r²SCAN is typically 0 to 15% below the measured edge of absorption, by our tests."], "values": {"electronic_permittivity": 4.91, "refractive_index": 2.22, "principal_refractive_indices": [2.217, 2.217, 2.217], "birefringence": 0.0, "reflectance_below_the_gap": 0.143, "electronic_polarisability_Å3_per_formula_unit": 16.9, "electronic_permittivity_tensor": [[4.91, 0, 0], [0, 4.91, 0], [0, 0, 4.91]], "born_charges_e": [{"site": "Lu", "mean": 3.85, "tensor": [[3.85, -0.01, -0.01], [-0.01, 3.85, -0.01], [-0.01, -0.01, 3.85]]}, {"site": "Ti", "mean": 6.25, "tensor": [[6.25, -0.18, -0.18], [-0.18, 6.25, -0.18], [-0.18, -0.18, 6.25]]}, {"site": "O1", "mean": -2.57}, {"site": "O2", "mean": -2.94, "tensor": [[-2.4, 0, 0], [0, -3.21, -1.38], [0, -1.38, -3.21]]}]}, "structure": {"origin_choice": 2, "cell": {"a": 9.999}, "sites": [["Lu", "16c", 0, 0, 0], ["Ti", "16d", 0.5, 0.5, 0.5], ["O", "8a", 0.125, 0.125, 0.125], ["O", "48f", 0.4179, 0.125, 0.125]], "relaxed_in": "r²SCAN", "starting_structure": "a calculated one from the Materials Project"}, "ground_state": {"method": "r²SCAN", "program": "dft", "energy_above_hull_meV_per_atom": 19, "magnetic_order": "none"}, "notes_on_the_results": {"notes": ["The remaining notes are on the crystal's structure and ground state.", "The crystal lies 19 meV per atom above another structure of this formula, one built by analogy with a form of Tb₂Ti₂O₇, in space group P2_1."]}, "run_times": {"this_property": ["HSE06 single point (22 atoms, 2×2×2 k-mesh): 15 s on 16 vCPUs (AMD EPYC).", "HSE06 DFPT permittivity and Born charges with their ground state (22 atoms, 2×2×2 k-mesh, 4×4×4 k-mesh for the field's response in a reduced basis, 2×2×2 k-mesh for the exact exchange in that response): 6.5 min on 16 vCPUs (AMD EPYC).", "Together these used 1.8 vCPU-hours."]}}